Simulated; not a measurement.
{"formula": "La2YGa4", "space_group": "Immm", "property": "magnetic ground state among collinear orders", "method": {"name": "r²SCAN", "program": "dft", "known_error": "On metals with no moment on V to Ni or in an f shell in our tests, it told rightly whether a magnet has a net moment or is an antiferromagnet in 4 of 7, gave moments to 7 of 18 that have no magnetic order, and made weak magnets' moments several times too large. Its competing phases and elements may have used any of our builds. Put on one zero, their energies agreed within 0.13 meV per atom in nine of ten, but about one magnetic run in fifty ended in another state."}, "notes": ["The moments are spins alone, and a site's is that within a sphere whose radius is about 0.4 of its atom's shortest bond.", "The polarisation is averaged over about 0.1 eV."], "caution": "Some of these results are doubtful; see the notes after them.", "structure": {"cell": {"a": 4.197, "b": 4.365, "c": 19.144}, "sites": [["La", "4i", 0, 0, 0.1851], ["Y", "2b", 0, 0.5, 0.5], ["Ga", "4i", 0, 0, 0.366], ["Ga", "4j", 0.5, 0, 0.4371]], "relaxed_in": "r²SCAN", "starting_structure": "a calculated one from the Alexandria database"}, "values": {"magnetic_order": "ferromagnetic", "kind_of_order_is_decided_in_this_method": false, "net_moment_μB_per_formula_unit": 0.88, "magnetisation_T": 0.059, "site_moments_μB": {"La": 0.16}, "spin_polarisation_at_fermi_level_percent": 39, "list_of_orders": [{"order": "parallel spins", "energy_meV_per_magnetic_atom": 0}, {"order": "spins opposed in all of the La–La pairs at 7.09 Å", "energy_meV_per_magnetic_atom": 5.5}, {"order": "no moments", "energy_meV_per_magnetic_atom": 16.3}]}, "ground_state": {"method": "r²SCAN", "program": "dft", "energy_above_hull_meV_per_atom": 53}, "notes_on_the_results": {"notes": ["By their coarse meshes of k-points, the list's energies can be several meV off.", "The magnetic order is undecided, since a rougher run with opposed spins, which are slight within the atomic spheres, ended near or below parallel spins and wasn't followed up. The values are for the lowest of the other states. DFT often gives a metal weak moments that the real one lacks, so this one's may not be real.", "No state is clearly lower than this one, of those found from 11 collinear starts. The list's distances and energies, per La, are from rougher runs with fewer k-points, on the structure relaxed from parallel spins. With the full k-points, and relaxed only where that promised a gain, the best other state lies 5.0 meV per La higher. One rougher run, whose opposed spins are slight within the atomic spheres, ended level with parallel spins, and isn't counted among the other states. So parallel spins may lead by less or not at all."]}}